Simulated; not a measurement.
{"formula": "NaAc4Co3O12", "space_group": "Im-3", "property": "Bader charges", "method": {"name": "r²SCAN+U (U = 2.3 eV on Co), with Bader's analysis of the density", "program": "our DFT code", "known_error": "In our tests on over 100 crystals, our DFT code's and VASP's mean charges of an element differed by 0.01 e in the median, and by about 0.3 e at most, in perchlorates, where our DFT code's match a calculation with all the electrons."}, "notes": ["A Bader charge is not an oxidation state: in a salt it's usually smaller, and in an alloy it also counts how the atoms share the space.", "Our own script averages the atoms' charges, and gives any maximum of the density on a bond between two like atoms of a non-metal or metalloid to those atoms.", "Electrons between the atoms, as in an electride, count as an atom's unless the density has a maximum there.", "The values leave out spin–orbit coupling.", "The remaining notes are on the crystal's structure and ground state.", "r²SCAN+U can choose the wrong magnetic order, or give one to a crystal that really has none.", "With a U, an order of the d orbitals can distort a crystal far more than it really does."], "caution": "The crystal's structure or ground state is in some doubt; see the notes after the results.", "values": {"mean_charges_e": {"Na": 0.85, "Co": 1.61, "Ac": 2.29, "O": -1.24}, "mean_basin_volumes_Å3": {"Na": 5.9, "Co": 6.8, "Ac": 19.8, "O": 11.5}}, "structure": {"cell": {"a": 7.866}, "sites": [["Na", "2a", 0, 0, 0], ["Co", "6b", 0, 0.5, 0.5], ["Ac", "8c", 0.25, 0.25, 0.25], ["O", "12d", 0.2705, 0, 0], ["O", "12e", 0.2467, 0, 0.5]], "relaxed_in": "r²SCAN+U (U = 2.3 eV on Co)", "starting_structure": "a calculated one from the Alexandria database"}, "ground_state": {"method": "r²SCAN+U", "program": "our DFT code", "energy_above_hull_meV_per_atom": 22, "magnetic_order": "ferromagnetic"}, "notes_on_the_results": {"notes": ["The remaining notes are on the crystal's structure and ground state.", "The crystal's structure is within 0.1 Å of space group Im-3m.", "The crystal's relaxation began in space group Im-3m with 20 atoms in the primitive cell, and didn't keep that symmetry.", "The crystal comes out as a metal with its U, which suits insulators: a U favours moments, and an order of charges or orbitals that would open a gap can be missed."]}, "run_times": {"this_property": ["Our DFT code, r²SCAN+U single point with Bader charges (20 atoms, 8×8×8 k-mesh, spin-polarised): 43 s on 16 vCPUs (Intel Xeon)."]}}